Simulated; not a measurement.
{"formula": "Li2TiGeO5", "space_group": "P4/nmm", "property": "relaxed structure and ground state", "method": {"name": "BLYP", "program": "dft", "in_general": "The crystal is relaxed with density functional theory in a plane-wave PAW code, using BLYP, a GGA functional, with spin. DFT starts from a learned potential's guess (PET-MAD or PET-OMat) where that lies near the starting structure, and from the starting structure too where the guess goes far. A few collinear magnetic orders are tried wherever a moment survives, and the relaxation keeps the starting symmetry unless such an order lowers it. All this is at 0 K, for perfectly ordered crystals, without zero-point energy, spin–orbit coupling, a Hubbard U or long-range dispersion forces."}, "values": {"volume_Å3_per_atom": 11.44, "density_g_per_cm3": 3.46, "formation_energy_eV_per_atom": -2.437, "band_gap_eV": 3.49, "least_direct_gap_eV": 3.69, "magnetic_order": "none"}, "structure": {"origin_choice": 2, "cell": {"a": 6.704, "c": 4.579}, "sites": [["Li", "4d", 0, 0, 0], ["Ti", "2c", 0.25, 0.25, 0.394], ["Ge", "2b", 0.75, 0.25, 0.5], ["O", "2c", 0.25, 0.25, 0.7673], ["O", "8i", 0.25, 0.5364, 0.2678]], "relaxed_in": "BLYP", "starting_structure": "a calculated one from the Materials Project", "before_relaxation": {"space_group": "P4/nmm", "origin_choice": 2, "cell": {"a": 6.659, "c": 4.553}, "sites": [["Li", "4d", 0, 0, 0], ["Ti", "2c", 0.25, 0.25, 0.3956], ["Ge", "2b", 0.75, 0.25, 0.5], ["O", "2c", 0.25, 0.25, 0.7726], ["O", "8i", 0.25, 0.5364, 0.2685]]}}, "notes_on_the_results": {"notes": ["Relaxed Li₂TiGeO₅: space group P4/nmm, 18 atoms in the primitive cell, 11.44 Å³ per atom, 3.46 g/cm³", "Neighbours: Li has 6 O (4 at 2.09 and 2 at 2.60 Å) [LiO₆ octahedron, uneven bonds, angles 78 to 102°]. Ti has 5 O (1 at 1.71 and 4 at 2.01 Å) [TiO₅ square pyramid]. Ge has 4 O at 1.78 Å [GeO₄ tetrahedron]. O1 has 1 Ti at 1.71 Å and 4 Li at 2.60 Å. O2 has 1 Ge at 1.78 Å, 1 Ti at 2.01 Å and 2 Li at 2.09 Å. The shortest Li–Ti distance is 2.98 Å, Li–Ge 3.30 Å, Li–Li 3.35 Å and Ti–Ge 3.39 Å.", "Formation energy: −2.437 eV per atom, from bcc Li (space group Im-3m), hcp Ti (space group P6_3/mmc), Ge (space group Fd-3m) and O₂ molecules.", "Magnetism: no moments survive from a start with parallel spins.", "Band gap (BLYP): 3.49 eV, indirect, from Γ to M. The least direct gap is 3.69 eV, at Γ."]}, "run_times": {"this_calculation": ["BLYP single point, 2 runs (18 atoms): 9 s (180 k-points) and 10 s (48 k-points, spin-polarised) on 4 vCPUs (Intel Xeon).", "BLYP relaxation (18 atoms, 48 k-points, 7 steps): 16 s on 4 vCPUs (Intel Xeon).", "BLYP single point with band energies, 2 runs (18 atoms, 48 k-points): 6 s (bands at 11 k-points) and 10 s (bands at 54 k-points) on 4 vCPUs (Intel Xeon).", "Together these used 3.4 vCPU-minutes."]}}